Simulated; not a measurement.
{"formula": "SrMg9Ga3", "space_group": "C2/m", "property": "surface energy and work function", "of": {"face": "(0 1 0)", "terminations": ["SrMgGa, with 2 Mg at 1.58 Å beneath it as cut", "2 Mg, with 2 Mg at 0.95 Å and 2 Ga at 1.96 Å beneath it as cut"]}, "method": {"name": "r²SCAN on a slab", "program": "dft", "known_error": "In our r²SCAN tests, work functions were 0.2 eV too low on average and up to 0.7 (37 faces of 16 crystals), and five elements' mean surface energies within 21% of measurement; compounds' are untested."}, "notes": ["The surface stress is rough: in our test on one face of a metal, it went from 0.8 to 1.9 N/m with the mesh and the thickness.", "The cut breaks 14.8 Mg–Mg (2.96 to 3.15 Å), 14.8 Sr–Mg (3.53 to 3.62 Å), 9.9 Mg–Ga (2.92 to 3.11 Å) and 4.9 Sr–Ga (3.82 Å) bonds per nm², for the two new faces together.", "The slab's two sides differ, so its energy and stress are their means, and any pair of numbers is in the order of the terminations.", "The slab is bare and stoichiometric. A learned potential (PET-OMat) chose its cut and starting positions, from which r²SCAN relaxed it, with its middle held. A reconstruction may have been missed, and no other thickness was tried."], "values": {"mean_surface_energy_J_per_m2": 0.79, "work_function_eV": [3.01, 3.7], "mean_tensile_surface_stress_averaged_over_directions_N_per_m": 1.0, "outer_atoms_move_out_from_slab_middle_A": [{"Sr": -0.02, "Mg": 0.14, "Ga": -0.16}, {"Mg": -0.05}]}, "structure": {"cell": {"a": 5.737, "b": 14.16, "c": 7.615, "beta": 111.68}, "sites": [["Sr", "2a", 0, 0, 0], ["Mg", "2c", 0, 0, 0.5], ["Mg", "8j", 0.1018, 0.3887, 0.2141], ["Mg", "8j", 0.1721, 0.1786, 0.3472], ["Ga", "2d", 0, 0.5, 0.5], ["Ga", "4e", 0.25, 0.25, 0]], "relaxed_in": "r²SCAN", "starting_structure": "a calculated one from the Alexandria database", "slab": {"atoms": 26, "thickness_A": 14.2, "surface_cell": {"a": 5.74, "b": 7.66, "gamma": 67.5}}}, "ground_state": {"method": "r²SCAN", "program": "dft", "energy_above_hull_meV_per_atom": 42, "magnetic_order": "none"}, "notes_on_the_results": {"notes": ["Another cut of this face gives 0.83 J/m²."]}, "run_times": {"this_property": ["The learned potential PET-OMat, first guess at the structure, which DFT may not use (13 atoms): 13 s on 4 vCPUs (Intel Xeon).", "The learned potential PET-OMat, screening and relaxations of candidate slabs, 4 runs (at most 112 atoms): from 54 s (1 face) to 5.6 min (13 faces) on 16 vCPUs, summing to 8.8 min.", "r²SCAN relaxation in a fixed cell (26 atoms, 35 k-points, cell with vacuum, 4 steps): 77 s on 4 vCPUs (AMD EPYC 9R45).", "r²SCAN relaxation in a fixed cell, 6 runs (cell with vacuum): from 62 s (26 atoms, 49 k-points, 4 steps) to 4.9 min (78 atoms, 14 k-points, 6 steps) on 16 vCPUs (Intel Xeon), summing to 14 min.", "r²SCAN single point, 13 runs: from 25 s (13 atoms, 800 k-points) to 7.0 min (78 atoms, 30 k-points, cell with vacuum) on 16 vCPUs, summing to 25 min.", "Together these used 13 vCPU-hours.", "These runs were for 7 cuts of its faces together."]}}